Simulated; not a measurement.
{"formula": "LiTi2O4", "space_group": "Fd-3m", "property": "the optical frequencies, with the atoms that move in each", "method": {"name": "lattice dynamics at Γ, starting from the crystal as relaxed in RPBE", "program": "our DFT code", "run_in": "RPBE", "as_run": ["Our DFT code calculated the vibrations at Γ by perturbation theory in RPBE, for the relaxed crystal."], "in_general": "The harmonic frequencies at the zone centre of the primitive cell are calculated in the ground state's own method and magnetic order, for a metal or an insulator. They leave out the longitudinal shift, anharmonicity and the rest of the zone, so they can't show that a crystal is stable. Against 15 or more crystals' measurements, r²SCAN's and HSE06's highest frequency was typically 2 or 3% off, more if soft. Our DFT code gives the force constants, or VASP the forces on displaced atoms, from which our own scripts take them. The scripts impose the crystal's symmetry and the acoustic sum rule, and find the modes."}, "notes": ["Our DFT code calculated the vibrations at Γ by perturbation theory in RPBE, for the relaxed crystal."], "structure": {"origin_choice": 2, "cell": {"a": 8.523}, "sites": [["Li", "8a", 0.125, 0.125, 0.125], ["Ti", "16d", 0.5, 0.5, 0.5], ["O", "32e", 0.263, 0.263, 0.263]], "relaxed_in": "RPBE", "starting_structure": "a measured one from the Crystallography Open Database"}, "values": {"lowest_optical_vibration_at_Γ_in_cm⁻¹": 114, "highest_vibration_at_Γ_without_the_longitudinal_shift_in_cm⁻¹": 606}, "notes_on_the_results": {"notes": ["Optical vibrations at Γ in cm⁻¹, each with the element that has the largest share of its kinetic energy: 114 (×3, 94% Ti), 174 (×2, 100% Ti), 254 (×3, 67% Ti), 318 (×3, 94% O), 331 (×2, 100% O), 338 (×3, 91% Li), 340 (×3, 58% Li), 368 (×3, 100% O), 390 (×3, 66% O), 434 (×3, 91% O), 448 (×2, 100% O), 482 (86% Ti), 513 (×3, 100% O), 534 (×3, 57% O), 564 (86% O), 606 (100% O).", "Each element's frequency in cm⁻¹, if one of its atoms moved in every primitive cell, all in step, with the other atoms held, as a root mean square over sites and directions: Li 337, Ti 287 and O 420. The root mean square of all the frequencies at Γ, with the three acoustic ones as zero, is 375 cm⁻¹."]}, "run_times": {"this_calculation": ["Our DFT code, RPBE DFPT Γ-point phonons with their ground state (14 atoms, 8×8×8 k-mesh): 83 s on 16 vCPUs (Intel Xeon)."]}}